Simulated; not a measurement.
{"formula": "SrBi2Ta2O9", "space_group": "I4/mmm", "property": "elastic stiffness", "method": {"name": "r²SCAN, from the stresses under small strains with the atoms relaxed, at 0 K", "program": "dft", "known_error": "In our tests of r²SCAN on semiconductors and insulators without moments, the bulk modulus was typically 6% from the measured one (167 crystals), and the shear modulus 4%, mostly too high (57)."}, "notes": ["The values leave out spin–orbit coupling.", "The remaining notes are on the crystal's structure and ground state.", "A real form can lie above another if it is made at high pressure or temperature. DFT can also misrank two forms, as r²SCAN puts rutile above anatase, and hcp Co above bcc.", "With spin–orbit coupling a gap in r²SCAN is usually too narrow, so it needn't be nearer the real one than the gap without."], "caution": "Some of these results are doubtful; see the notes after them.", "values": {"bulk_modulus_GPa": null, "shear_modulus_GPa": null, "young_modulus_GPa": null, "poisson_ratio": null, "elastically_stable": null, "elastic_constants_GPa": null, "density_g_per_cm3": 8.93}, "measured": ["Measured on SrBi2Ta2O9 (orthorhombic layered perovskite, Cmc21): density 8.785 g/cm³ (theoretical density from lattice constants).", "Measured on SrBi2Ta2O9 (Cmc21): density 8.801 g/cm³ (from XRD lattice parameters)."], "structure": {"cell": {"a": 3.905, "c": 24.673}, "sites": [["Sr", "2a", 0, 0, 0], ["Bi", "4e", 0, 0, 0.2005], ["Ta", "4e", 0, 0, 0.4138], ["O", "2b", 0, 0, 0.5], ["O", "4d", 0, 0.5, 0.25], ["O", "4e", 0, 0, 0.3377], ["O", "8g", 0, 0.5, 0.0774]], "relaxed_in": "r²SCAN", "starting_structure": "a calculated one from the Materials Project"}, "ground_state": {"method": "r²SCAN", "program": "dft", "energy_above_hull_meV_per_atom": 21, "magnetic_order": "none"}, "notes_on_the_results": {"notes": ["A strain of about 1% moves atoms by up to 0.15 Å, too far for the stresses to be taken as linear in it, so there are no reliable elastic constants. The crystal is very soft along that motion, or unstable. Atoms of the site O3, counting that element's sites in the structure's order, move furthest, one of them roughly along a, under the strain ε₂ = +1%, ε₅ = −1.5% (x along a and y in the plane of a and b).", "A linear fit to the stresses all the same gives, in GPa, C₁₁ = 367, C₁₂ = 71.0, C₁₃ = 79.2, C₃₃ = 152, C₄₄ = −84.5, C₆₆ = 83.8 (atoms relaxed under strains of about 1%, x along a and y in the plane of a and b). By those the crystal would be mechanically unstable. These numbers may be far off, and don't count as results.", "The remaining notes are on the crystal's structure and ground state.", "The crystal lies 21 meV per atom above another structure of this formula, a measured one (COD 1525918) in space group Cmc2_1.", "Without spin–orbit coupling, a wide gap in r²SCAN of an oxide of Bi is typically within about 10% of the measured edge of absorption."]}, "run_times": {"this_property": ["r²SCAN relaxation in a fixed cell for the elastic constants, 4 runs (14 atoms, 128 k-points): from 10 s (5 steps) to 18 s (8 steps) on 16 vCPUs (AMD EPYC), summing to 54 s."]}}